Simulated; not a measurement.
{"formula": "Sr4HfZr3O12", "space_group": "P-1", "property": "large polarons", "method": {"name": "r²SCAN, by Fröhlich's model and Feynman's solution of it, from the band masses, the Born charges and the vibrations at Γ", "program": "dft", "known_error": "In our tests on six simple semiconductors and halides, the electrons' coupling lay within 20% of the value that follows from measurements in five (listed by Devreese, arXiv:cond-mat/0004497) and was half of it in CuCl (whose measured phonon we took from memory), and holes, edges of d or f bands and compounds of Pb, Bi or Po weren't tested."}, "notes": ["Spin–orbit coupling is left out. Where an edge is made of the levels of Hf, other than s levels, it can change that carrier's mass severalfold, and the other values change with the mass.", "Masses are in electron masses, at the polar phonons' energy from each band edge, and α is the Fröhlich coupling. The model leaves out short-range forces, which can trap a carrier whatever its α.", "The remaining notes are on the crystal's structure and ground state.", "The gap in r²SCAN is typically 20 to 30% too narrow, by our tests."], "structure": {"cell": {"a": 5.787, "b": 5.829, "c": 8.198, "alpha": 89.99, "beta": 89.99, "gamma": 90}, "sites": [["Sr", "2i", 0.0065, 0.5296, 0.7507], ["Sr", "2i", 0.4936, 0.0294, 0.7507], ["Hf", "1a", 0, 0, 0], ["Zr", "1b", 0, 0, 0.5], ["Zr", "1e", 0.5, 0.5, 0], ["Zr", "1h", 0.5, 0.5, 0.5], ["O", "2i", 0.0727, 0.0174, 0.2489], ["O", "2i", 0.2135, 0.2862, 0.5385], ["O", "2i", 0.2158, 0.2821, 0.9617], ["O", "2i", 0.2821, 0.784, 0.9615], ["O", "2i", 0.2864, 0.7863, 0.5389], ["O", "2i", 0.4265, 0.5181, 0.2498]], "relaxed_in": "r²SCAN", "starting_structure": "a guess, made by putting other elements into another crystal's structure, and relaxing or resizing it with learned potentials"}, "values": {"electron_frohlich_coupling": 2.55, "electron_polaron_binding_meV": 193, "electron_polaron_mass_m_e": 1.3, "hole_frohlich_coupling": null, "hole_polaron_binding_meV": null, "hole_polaron_mass_m_e": null, "mean_longitudinal_polar_phonon_meV": 73}, "ground_state": {"method": "r²SCAN", "program": "dft", "energy_above_hull_meV_per_atom": 0, "magnetic_order": "none"}, "notes_on_the_results": {"notes": ["ε∞ is 4.20 and ε₀ is 33.9, and 1/ε∞ − 1/ε₀, as a mean over directions, is 0.208. The longitudinal polar modes that screen most lie between 49 and 88 meV.", "Electrons: the conductivity mass is 0.75, and α uses ⟨√m⟩² = 0.78. Summed over the polar modes, α is 2.55, and with a mean phonon of 73 meV the length √(ħ/2mω) is 8.2 Å. The polaron is bound by 193 meV, and its mass is 1.3.", "Holes: the conductivity mass is 5.1, and α uses ⟨√m⟩² = 6.8. Summed over the polar modes, α is 7.53, and with a mean phonon of 73 meV the length √(ħ/2mω) is 2.8 Å. The polaron is bound by 650 meV, and its mass is 170. By direction and band, the masses run from about 3.5 to 12 or more, so one mass stands for them only roughly. The polaron's binding and mass are unsure, since so strongly coupled a carrier may well trap itself and hop, which a large polaron's model doesn't describe. None of these numbers for the holes counts as a value, since in r²SCAN another valley, or a flat stretch of the band, lies within 0.05 eV of their edge, and the model leaves that out."]}, "run_times": {"this_property": ["r²SCAN DFPT Γ-point phonons, permittivity and Born charges with their ground state (20 atoms, 36 k-points, further k-points of its own for the field's response): 88 s on 16 vCPUs (Intel Xeon).", "r²SCAN single point with band energies, 2 runs (20 atoms, 36 k-points): 26 s (bands at 189 k-points) and 47 s (bands at 393 k-points) on 16 vCPUs (Intel Xeon).", "r²SCAN single point with band energies, 3 runs (20 atoms, 36 k-points): from 18 s (bands at 15 k-points) to 33 s (bands at 1 k-point) on 4 vCPUs (Intel Xeon), summing to 81 s.", "Together these used 48 vCPU-minutes."]}}